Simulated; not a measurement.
{"material": "amorphous Al₀.₆Mg₀.₄O₁.₁₁N₀.₁₂ on GaN", "family": "amorphous insulators on GaN and silicon carbide", "design": {"channel": "GaN", "host": "Al", "guest": "Mg", "share": 0.4, "nitrogen": 0.1}, "what": "one cell of amorphous Al₀.₆Mg₀.₄O₁.₁₁N₀.₁₂", "formula": "Al35Mg23N7O65", "method": "Quenched from the melt with the learned potential PET-MAD, which also gave the vibrations, and relaxed with its cell in r²SCAN (our DFT code). The gap with vibrations is from one snapshot, so its difference from the gap at rest is noisy. A gap is at Γ. It passes over one filled level for every 20 anions, and up to as many empty ones that are spread over fewer than ten atoms. The optical permittivity is from r²SCAN in VASP.", "check_against_measurements": {"summary": "Barriers for holes were compared with 18 photoemission values from three groups, mostly of simple oxides on GaN. A change of insulator within one group's values was 0.63 eV off, against 1.03 eV for predicting no change, but among the metal oxides alone it was hardly better than predicting no change. Barriers for electrons failed the same check (1.6 eV off, no better than no change), and oxynitrides, the interface's own dipole and the other properties are unchecked.", "properties": {"barrier for holes": {"bar": "missed, with an error in a change of 0.63 eV, where 0.5 was allowed and predicting no change gives 1.03", "least_change_taken_as_resolved": "0.65 eV"}}, "failed": {"barrier for electrons": "an error in a change of 1.63 eV, against a bar of 0.50 and 1.60 for predicting no change"}}, "known_limit": "Against 12 measured cases on GaN and SiC, ten of this method's conduction edges were within about 0.8 eV, as often high as low. MgO's was about 3 eV too low, and that of an oxide of Al and Ti 1.5 eV too high. So a change in the barrier for electrons between insulators was no better than predicting none.", "caveats": ["By our own rule, a cell is partly crystallised if its cations' strongest Bragg peak is over half a perfect crystal's. Glassy ones have 0.15 to 0.4 of it, and some lie between.", "The hybrid's gaps of these glasses can miss those of real films by about 2 eV either way. Silica's is 9.9 eV against a measured 8.9 (Afanas'ev and Stesmans, 2000), and MgO's barriers on GaN are 2.3 eV for holes and 0.1 for electrons, against a measured 1.2 and 2.8 (Supardan and colleagues, 2019)."], "quench_ps": 14.1, "partly_crystallised": false, "density_g_cm3": 2.826, "optical_permittivity_zz": 2.804, "gap_ev": {"r2scan": 3.384, "hse06": 4.317, "dielectric_dependent_pbe0": 5.996, "dielectric_dependent_pbe0_with_vibrations": 5.876}, "cations": {"Al": {"anions_around": 4.114, "median_bond_angstrom": 1.791}, "Mg": {"anions_around": 4.478, "median_bond_angstrom": 2.037}}, "largest_force_left_ev_angstrom": 0.018, "structure_from_learned_potential": {"lattice_angstrom": [[11.59, 0.0, 0.0], [0.0, 11.59, 0.0], [0.0, 0.0, 11.59]], "sites_fractional": [["Mg", 0.3736, 0.4245, 0.8494], ["O", 0.8626, 0.1701, 0.0218], ["O", 0.0644, 0.4372, 0.66], ["Al", 0.8814, 0.9046, 0.7716], ["Al", 0.475, 0.996, 0.6809], ["Al", 0.6219, 0.0045, 0.3516], ["O", 0.1809, 0.6939, 0.6596], ["O", 0.7626, 0.5961, 0.3826], ["Mg", 0.3375, 0.7433, 0.7248], ["O", 0.4406, 0.0737, 0.1262], ["O", 0.4626, 0.1406, 0.6275], ["Al", 0.2554, 0.3781, 0.0916], ["N", 0.6942, 0.6784, 0.6284], ["O", 0.3621, 0.9077, 0.7182], ["Mg", 0.0813, 0.442, 0.9235], ["O", 0.5593, 0.9035, 0.5954], ["O", 0.3187, 0.6279, 0.3072], ["O", 0.3047, 0.4893, 0.7037], ["Al", 0.2125, 0.2072, 0.9366], ["O", 0.8255, 0.9216, 0.0755], ["N", 0.9394, 0.7603, 0.7647], ["O", 0.2691, 0.4078, 0.2455], ["Al", 0.2821, 0.7739, 0.3199], ["N", 0.0979, 0.2348, 0.2879], ["Mg", 0.6552, 0.6615, 0.9987], ["Mg", 0.4826, 0.1767, 0.4704], ["O", 0.8049, 0.6011, 0.933], ["Al", 0.2681, 0.5, 0.3693], ["O", 0.863, 0.4051, 0.5664], ["O", 0.6497, 0.8971, 0.2472], ["Al", 0.2445, 0.7732, 0.9673], ["O", 0.7328, 0.8973, 0.7612], ["Al", 0.4681, 0.7655, 0.9626], ["Al", 0.9659, 0.3212, 0.6377], ["Mg", 0.4611, 0.7979, 0.5049], ["Mg", 0.5172, 0.4017, 0.3811], ["N", 0.3014, 0.8524, 0.4572], ["Al", 0.7269, 0.5439, 0.2417], ["Al", 0.9383, 0.6562, 0.8902], ["O", 0.5976, 0.8497, 0.0114], ["Mg", 0.6128, 0.3934, 0.8344], ["Al", 0.4288, 0.5094, 0.6056], ["Al", 0.9883, 0.1874, 0.3875], ["O", 0.5833, 0.7325, 0.4012], ["Mg", 0.0308, 0.9299, 0.288], ["O", 0.1267, 0.7846, 0.3288], ["O", 0.6489, 0.0665, 0.0185], ["O", 0.3927, 0.4489, 0.0544], ["Al", 0.1626, 0.5375, 0.7126], ["O", 0.8586, 0.2481, 0.3462], ["O", 0.9152, 0.3914, 0.9376], ["N", 0.0092, 0.0271, 0.4354], ["O", 0.4804, 0.2843, 0.8581], ["Al", 0.4996, 0.1802, 0.2144], ["O", 0.1353, 0.0628, 0.6888], ["Al", 0.8047, 0.4695, 0.0109], ["Mg", 0.7138, 0.1962, 0.1028], ["Al", 0.0013, 0.6957, 0.3412], ["Mg", 0.8624, 0.7639, 0.1298], ["Al", 0.3199, 0.9961, 0.3928], ["Al", 0.1445, 0.1287, 0.1854], ["Al", 0.1216, 0.0952, 0.5388], ["O", 0.8143, 0.4536, 0.158], ["O", 0.1634, 0.8462, 0.8616], ["Mg", 0.6981, 0.3703, 0.5736], ["Al", 0.5403, 0.4227, 0.0978], ["O", 0.5689, 0.712, 0.8541], ["O", 0.9245, 0.2295, 0.7546], ["O", 0.5411, 0.0594, 0.8077], ["O", 0.66, 0.2877, 0.715], ["Mg", 0.9983, 0.4979, 0.5084], ["Al", 0.3567, 0.9523, 0.1449], ["O", 0.2132, 0.6908, 0.091], ["O", 0.3929, 0.8357, 0.234], ["O", 0.9068, 0.8037, 0.2883], ["Mg", 0.2445, 0.9878, 0.7998], ["Al", 0.0943, 0.7408, 0.7786], ["Al", 0.9265, 0.0279, 0.03], ["Mg", 0.8723, 0.7013, 0.6082], ["O", 0.9961, 0.6703, 0.4925], ["O", 0.5554, 0.2724, 0.1056], ["O", 0.3472, 0.6971, 0.8867], ["O", 0.257, 0.1169, 0.4651], ["Mg", 0.7528, 0.7856, 0.3576], ["O", 0.7172, 0.6797, 0.1657], ["O", 0.0396, 0.0258, 0.1344], ["Al", 0.5733, 0.6412, 0.7234], ["O", 0.8115, 0.8432, 0.5252], ["Al", 0.8697, 0.9892, 0.5115], ["O", 0.5205, 0.4979, 0.7453], ["O", 0.624, 0.2779, 0.4501], ["Mg", 0.4715, 0.1344, 0.9629], ["Mg", 0.1504, 0.7758, 0.5117], ["O", 0.2248, 0.2218, 0.0899], ["O", 0.0687, 0.1797, 0.8995], ["Mg", 0.644, 0.9581, 0.8841], ["O", 0.9156, 0.0061, 0.661], ["Al", 0.6755, 0.943, 0.1023], ["O", 0.0148, 0.587, 0.2405], ["N", 0.0871, 0.5946, 0.8472], ["Al", 0.7302, 0.1906, 0.3862], ["O", 0.3512, 0.8753, 0.0125], ["O", 0.2308, 0.3585, 0.9202], ["Al", 0.6498, 0.6197, 0.4859], ["Mg", 0.3533, 0.5999, 0.1381], ["O", 0.6445, 0.1359, 0.2585], ["N", 0.7364, 0.0467, 0.4488], ["O", 0.1271, 0.4737, 0.4099], ["O", 0.5765, 0.4918, 0.5208], ["O", 0.3688, 0.4491, 0.4713], ["O", 0.1207, 0.4651, 0.0868], ["O", 0.583, 0.4785, 0.2371], ["O", 0.9817, 0.6998, 0.0326], ["Al", 0.6907, 0.8394, 0.6262], ["Al", 0.0038, 0.0933, 0.7613], ["O", 0.6483, 0.455, 0.9885], ["Al", 0.5405, 0.2015, 0.7432], ["Al", 0.9291, 0.2456, 0.9097], ["O", 0.0356, 0.2272, 0.5374], ["Al", 0.0831, 0.615, 0.1082], ["O", 0.3095, 0.1052, 0.8969], ["O", 0.4489, 0.6674, 0.6224], ["O", 0.4277, 0.2526, 0.3258], ["Mg", 0.2572, 0.2625, 0.3569], ["O", 0.4943, 0.6676, 0.081], ["O", 0.9433, 0.9989, 0.8768], ["Mg", 0.0685, 0.4126, 0.256], ["O", 0.4736, 0.0276, 0.3832], ["Mg", 0.5482, 0.7507, 0.2249], ["O", 0.2474, 0.0152, 0.2433]]}, "structure_after_r2scan": {"lattice_angstrom": [[11.56, 0.014, 0.059], [0.014, 11.725, 0.058], [0.059, 0.058, 11.453]], "sites_fractional": [["Mg", 0.3766, 0.4258, 0.8518], ["O", 0.8608, 0.1691, 0.0225], ["O", 0.0659, 0.436, 0.6612], ["Al", 0.8826, 0.905, 0.7729], ["Al", 0.4745, 0.9954, 0.6797], ["Al", 0.6217, 0.0061, 0.3539], ["O", 0.183, 0.6934, 0.659], ["O", 0.7637, 0.5967, 0.3828], ["Mg", 0.3381, 0.7451, 0.7252], ["O", 0.4402, 0.073, 0.126], ["O", 0.4614, 0.1388, 0.6262], ["Al", 0.2566, 0.3787, 0.0878], ["N", 0.6943, 0.6788, 0.6281], ["O", 0.3625, 0.9078, 0.7206], ["Mg", 0.0801, 0.4398, 0.9209], ["O", 0.5596, 0.9023, 0.5946], ["O", 0.3176, 0.6315, 0.3142], ["O", 0.3059, 0.4896, 0.7044], ["Al", 0.2131, 0.2085, 0.9349], ["O", 0.826, 0.9224, 0.0771], ["N", 0.9409, 0.7619, 0.7647], ["O", 0.2765, 0.4183, 0.2396], ["Al", 0.2835, 0.7764, 0.3215], ["N", 0.099, 0.2379, 0.2861], ["Mg", 0.6557, 0.6642, 0.9987], ["Mg", 0.4811, 0.1784, 0.4688], ["O", 0.8032, 0.6002, 0.93], ["Al", 0.2686, 0.5009, 0.3696], ["O", 0.8646, 0.4056, 0.566], ["O", 0.6505, 0.8987, 0.2508], ["Al", 0.2447, 0.7722, 0.97], ["O", 0.7338, 0.8948, 0.7629], ["Al", 0.4669, 0.764, 0.965], ["Al", 0.9672, 0.3214, 0.6377], ["Mg", 0.4611, 0.7977, 0.5048], ["Mg", 0.5167, 0.4019, 0.3795], ["N", 0.3007, 0.8548, 0.4592], ["Al", 0.7269, 0.5465, 0.2415], ["Al", 0.9377, 0.6553, 0.8893], ["O", 0.5966, 0.8484, 0.016], ["Mg", 0.6141, 0.3881, 0.8317], ["Al", 0.43, 0.5104, 0.6058], ["Al", 0.9885, 0.1885, 0.3866], ["O", 0.5823, 0.7307, 0.4005], ["Mg", 0.0321, 0.9316, 0.2875], ["O", 0.1275, 0.787, 0.3287], ["O", 0.6478, 0.064, 0.0173], ["O", 0.3954, 0.4479, 0.0458], ["Al", 0.1633, 0.5372, 0.7123], ["O", 0.8583, 0.2483, 0.3465], ["O", 0.9143, 0.3904, 0.9368], ["N", 0.009, 0.0292, 0.4345], ["O", 0.4803, 0.2814, 0.8563], ["Al", 0.4962, 0.1787, 0.2151], ["O", 0.134, 0.0611, 0.6904], ["Al", 0.805, 0.4698, 0.0094], ["Mg", 0.7091, 0.193, 0.0991], ["Al", 0.0032, 0.698, 0.3404], ["Mg", 0.8623, 0.7656, 0.1293], ["Al", 0.3188, 0.9977, 0.3941], ["Al", 0.1465, 0.1308, 0.1857], ["Al", 0.1201, 0.0944, 0.5392], ["O", 0.8187, 0.4615, 0.158], ["O", 0.1629, 0.8427, 0.8627], ["Mg", 0.6996, 0.3704, 0.5691], ["Al", 0.5409, 0.4194, 0.0957], ["O", 0.5688, 0.7138, 0.8546], ["O", 0.9236, 0.229, 0.755], ["O", 0.5413, 0.058, 0.8063], ["O", 0.6596, 0.2849, 0.71], ["Mg", 0.9993, 0.4981, 0.5071], ["Al", 0.3566, 0.9527, 0.1447], ["O", 0.213, 0.6869, 0.0929], ["O", 0.3946, 0.8376, 0.2348], ["O", 0.9081, 0.8038, 0.2875], ["Mg", 0.243, 0.9863, 0.803], ["Al", 0.0952, 0.739, 0.7792], ["Al", 0.9262, 0.0292, 0.0312], ["Mg", 0.8727, 0.7025, 0.6087], ["O", 0.9992, 0.6692, 0.4931], ["O", 0.5527, 0.271, 0.1051], ["O", 0.3472, 0.6972, 0.8881], ["O", 0.2559, 0.1175, 0.4658], ["Mg", 0.7528, 0.7856, 0.3576], ["O", 0.7162, 0.6824, 0.1664], ["O", 0.0403, 0.0295, 0.1345], ["Al", 0.5734, 0.6403, 0.725], ["O", 0.8127, 0.8451, 0.5247], ["Al", 0.8681, 0.9915, 0.5117], ["O", 0.5223, 0.498, 0.7478], ["O", 0.6227, 0.2796, 0.4474], ["Mg", 0.4687, 0.1327, 0.9612], ["Mg", 0.1494, 0.7785, 0.5124], ["O", 0.2292, 0.2238, 0.0894], ["O", 0.0684, 0.1814, 0.9011], ["Mg", 0.6422, 0.9563, 0.8844], ["O", 0.914, 0.0079, 0.6617], ["Al", 0.6753, 0.943, 0.1037], ["O", 0.0192, 0.5867, 0.2452], ["N", 0.0842, 0.5929, 0.8452], ["Al", 0.7291, 0.1909, 0.3854], ["O", 0.3503, 0.8746, 0.0127], ["O", 0.2307, 0.3582, 0.9174], ["Al", 0.6494, 0.6195, 0.486], ["Mg", 0.3527, 0.5927, 0.1429], ["O", 0.6427, 0.1362, 0.2587], ["N", 0.7344, 0.0495, 0.4515], ["O", 0.1298, 0.4619, 0.4108], ["O", 0.5769, 0.4921, 0.5203], ["O", 0.3697, 0.4493, 0.472], ["O", 0.1194, 0.4635, 0.0852], ["O", 0.584, 0.4779, 0.2338], ["O", 0.98, 0.6963, 0.0332], ["Al", 0.691, 0.8383, 0.6274], ["Al", 0.0019, 0.0938, 0.7617], ["O", 0.6514, 0.4474, 0.9866], ["Al", 0.5406, 0.199, 0.7407], ["Al", 0.9291, 0.2464, 0.9109], ["O", 0.0357, 0.2264, 0.5379], ["Al", 0.0827, 0.6117, 0.1076], ["O", 0.3078, 0.1044, 0.8964], ["O", 0.4493, 0.6666, 0.6229], ["O", 0.424, 0.2545, 0.3252], ["Mg", 0.2532, 0.2687, 0.3624], ["O", 0.4925, 0.6656, 0.0837], ["O", 0.9442, 0.9986, 0.8781], ["Mg", 0.0649, 0.4117, 0.2548], ["O", 0.4722, 0.0309, 0.382], ["Mg", 0.5482, 0.7526, 0.2239], ["O", 0.2462, 0.0149, 0.2435]]}, "run_times": ["r²SCAN and HSE06 on the channel's crystal in our DFT code (4 atoms): 11 s on 16 vCPUs (Intel Xeon).", "melt, quench and vibrations of the glass with PET-MAD, 6 runs (130 atoms): 2,244 to 2,586 s each on 4 vCPUs (AMD EPYC).", "r²SCAN relaxation of the glass in our DFT code, 6 runs (130 atoms): 217 to 1,119 s each on 16 vCPUs (Intel Xeon).", "levels of the glass in our DFT code, once with HSE06 and twice with dielectric-dependent PBE0, 6 runs (130 atoms): 269 to 366 s each on 16 vCPUs (Intel Xeon).", "melt and quench of the insulator on the channel with PET-MAD, 10 runs (311 atoms): 1,454 to 2,115 s each on 16 vCPUs (AMD EPYC).", "r²SCAN relaxation of the stack in our DFT code, 10 runs (401 atoms): 315 to 1,125 s each on 16 vCPUs (Intel Xeon)."]}